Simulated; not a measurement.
{"formula": "Sr2NiRuO6", "space_group": "Fm-3m", "property": "orbital make-up of the electronic states", "method": {"name": "r²SCAN+U (U = 2.4 eV on Ni), with Löwdin's projections of the states", "program": "our DFT code", "known_error": "In our tests on eleven compounds of Cr to Ni, VASP's U, which acts on other orbitals than our DFT code's, gave the d states 1 to 9 points more of the valence edge, in one made the lowest empty state another band's, and moved the d states' centre up by up to 0.4 eV and the anion's p down by up to 0.6 in the five where those were compared, while another choice of orbitals often changes a share by 10 to 60% of itself."}, "notes": ["Our DFT code projects the states on free atoms' orbitals, made orthogonal by Löwdin's method, and our own script averages over energy, so counts and shares are approximate.", "A shell's centre is the mean energy of the middle 80% of its filled states, over all its element's atoms, and its marks are the means around their 10% and 90% points. Its count includes its share of the bonds, so a formally empty shell has one too.", "What a shell has below the lowest energy that is counted, as in the 2s bands of N, O and F, is left out, so its count can be short.", "Energies are from the Fermi level, and states are counted down to −12 eV. A shell may have gaps between its marks, so its centre is a mean and needn't be a level. Weight in a distant band can pull a mark far out, and the centre too.", "The U lowers the filled states of the shell that it acts on and raises the empty ones, so these figures depend on its size.", "Densities of states are of both spins, and are converged to about 5%, except beside narrow peaks and in dips. Those at the Fermi level are averaged over about 0.1 eV, so beside a steep edge they take in its tail.", "The rest of the states lies in shells that aren't named, such as most elements' outer s, or in no orbital, as between the atoms. Most metals' empty p shells aren't projected on, so their neighbours' counts and shares take in part of that weight.", "The empty d shell of Sr is projected on for the shares, and not for the counts.", "The d shell of Sr is wide enough to take in part of the neighbours' states, so its weight at the Fermi level can be too high.", "The remaining notes are on the crystal's structure and ground state.", "r²SCAN+U can choose the wrong magnetic order, or give one to a crystal that really has none."], "caution": "The crystal's structure or ground state is in some doubt; see the notes after the results.", "structure": {"cell": {"a": 7.836}, "sites": [["Sr", "8c", 0.25, 0.25, 0.25], ["Ni", "4a", 0, 0, 0], ["Ru", "4b", 0.5, 0.5, 0.5], ["O", "24e", 0.2568, 0, 0]], "relaxed_in": "r²SCAN+U (U = 2.4 eV on Ni)", "starting_structure": "a calculated one from the Materials Project"}, "values": {"filled_shells": {"Ni 3d": {"electrons_per_atom": 8.1, "centre_eV": -3.14, "lower_mark_eV": -5.7, "upper_mark_eV": -1.0}, "Ru 4d": {"electrons_per_atom": 5.4, "centre_eV": -4.98, "lower_mark_eV": -6.7, "upper_mark_eV": -0.6}, "O 2p": {"electrons_per_atom": 5.1, "centre_eV": -2.88, "lower_mark_eV": -5.9, "upper_mark_eV": -0.8}}, "states_at_the_fermi_level_per_eV_per_atom": 0.42, "mean_states_per_eV_per_atom_in_ranges_from_the_fermi_level": {"−1.5 to 0 eV": 0.75, "−0.3 to 0 eV": 0.51, "0 to 0.3 eV": 0.32, "0 to 1.5 eV": 0.25}, "shares_at_the_fermi_level_percent": {"O 2p": 56, "Ru 4d": 37, "Sr 4d": 3, "Ni 3d": 2, "the rest": 2}, "states_at_the_fermi_level_per_eV_per_atom_of_its_element": {"Sr 4d": 0.067, "Ni 3d": 0.067, "Ru 4d": 1.54, "O 2p": 0.39}}, "ground_state": {"method": "r²SCAN+U", "program": "our DFT code", "energy_above_hull_meV_per_atom": 12, "magnetic_order": "ferromagnetic"}, "notes_on_the_results": {"notes": ["Within 1.5 eV of the Fermi level the density of states, per eV and atom and averaged over about 0.1 eV, is highest (1.37) at −1.25 eV. It stays above half of that from −2.23 to −0.63 eV, which reaches beyond those 1.5 eV. Unaveraged, it is under 0.002, as in a gap or a very light band, from about +0.33 to +0.83 eV.", "The remaining notes are on the crystal's structure and ground state.", "The Ru ions lie on a symmetry axis and, by a rough count from the net moment, may have their d level partly filled. Uniform strains that split it led to no clearly lower state, but no run started from a Jahn–Teller distortion that alternates from ion to ion. So r²SCAN+U could have missed a gap that needs such a distortion, or an order of the orbitals or charges.", "The electrons with a U may settle in several states, and this is the lowest that a search found in this cell.", "The crystal comes out as a metal with its U, which suits insulators: a U favours moments, and an order of charges or orbitals that would open a gap can be missed.", "The ground state leaves out spin–orbit coupling, which is strong on Ru, and can change or remove the moments, and with them the order and any gap."]}, "run_times": {"this_property": ["Our DFT code, r²SCAN+U single point with density of states, 2 runs (10 atoms, 8×8×8 k-mesh, 15×15×15 k-mesh for the density of states, spin-polarised): 18 to 19 s each on 16 vCPUs (AMD EPYC).", "Of these, the runs added for the analysis of the shells (methods run: r²SCAN+U) used 5.1 vCPU-minutes.", "Of these, the runs added for the analysis of the Fermi level (methods run: r²SCAN+U) used 4.8 vCPU-minutes.", "A calculation may also rest on runs that weren't added for it."]}}